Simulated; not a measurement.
{"molecule": "SiMe3(NHMe)", "what": "How trimethyl(methylamino)silane ionises, takes up an electron and breaks into ions, in the gas", "formula": "C4H13NSi", "ligands": {"Me": "methyl", "NHMe": "methylamido"}, "about": "Each species is calculated as one molecule in vacuum, in its lowest form found. Molecules are chosen to fill series, and some have never been made.", "series": ["The ions of MMe3(NHMe), in the gas", "The ions of Si(NHMe)X3, in the gas", "The ions of SiMe3X, in the gas", "The ions of SiMeₙ(NHMe), in the gas", "Ions by the loss of Me from MMe3(NHMe), in the gas", "Ions by the loss of X from Si(NHMe)X3, in the gas", "Ions by the loss of Me from SiMe3X, in the gas", "Ions by the loss of Me from SiMeₙ(NHMe), in the gas", "Ions by the loss of NHMe from MMe3(NHMe), in the gas", "Ions by the loss of NHMe from Si(NHMe)X3, in the gas", "Ions by the loss of X from SiMe3X, in the gas", "Ions by the loss of NHMe from SiMeₙ(NHMe), in the gas"], "method": {"program": "PySCF 2.15.1, with density fitting. Our own code converges most of its orbitals, by direct minimisation, moves the atoms, and does some of its sums in a faster order.", "structures": "Relaxed in ωB97X-D3(BJ) and def2-TZVP (def2-SVP on C and H past 12 atoms), with core potentials beyond Kr, and with diffuse s and p functions for an anion. Differences of its forces gave the harmonic vibrations. Hirshfeld's charges and spins rest on spherical, spin-restricted Hartree–Fock atoms in their ground configurations, with fractional fillings.", "search": "A neutral's shapes, conformers and spins were searched with the learned potential OrbMol-v2, and then with DFT. Each ion was relaxed in its likely spins, first in def2-SVP, from the neutral's structure, from forms that the potential proposed and, with up to 8 atoms, from stretched and bent ones. It's the lowest form that any start reached, even if its bonds changed. Other isomers weren't searched for, and may lie lower.", "energies": "Differences of single points on those structures, with all electrons and scalar relativity (X2C), in x2c-TZVPPall with diffuse s, p and d functions (on H, x2c-TZVPall with a diffuse s). Each electronic state is the lowest found in ωB97X-D3(BJ), and the other methods start from it. Open shells are unrestricted, and so is a singlet where that was found to lower it. The main method is ωB97M-V, whose VV10 term is added after convergence, and B2GP-PLYP is a double hybrid. Each species has the spin that is lowest in ωB97M-V, unless all three other functionals put another lower. PBE0, and r²SCAN more so, tend to spread a hole or an extra electron too widely, which makes such ions too stable. An anion counts only if it holds its electron, in ωB97M-V and at its own structure, since the energy of one that doesn't depends on the basis.", "CCSD(T)": "On BHandHLYP's determinant of the same state, in x2c-QZVPPall with diffuse s to f functions (on H, x2c-TZVPPall with diffuse s and p). The empty orbitals are cut to the natural ones with fillings over about 10⁻⁴, and MP2 adds the rest. The valence is correlated, with the outer core of groups 1 to 12 and the filled d shell of groups 13 and 14. It isn't extrapolated to a complete basis.", "shared_terms": "Every method's value includes the same spin–orbit shift, from two-component X2C with Boettger's screening, in a split-valence basis, with 30% exact and 70% non-collinear Slater exchange, whose spin part is scaled where a transition metal's spin would otherwise change. In tests that scaling itself lowered a state by up to 0.14 eV (2% of an ionisation energy), and which states had it isn't recorded. The shift can also miss much of a degenerate level's lowering, which matters most in small radicals of heavy metals. Adiabatic values and thresholds are for 0 K, with the same unscaled zero-point energies. Vertical ones have none. An affinity is positive where the anion lies below the neutral.", "neutrals_whose_search_was_refined_in_PBE0-D3(BJ)_in_dft": ["SiMe3(NHMe)", "CH3", "SiMe3", "NHMe"]}, "checks_against_measurements": ["On 58 measured vertical ionisation energies of main-group molecules (all closed-shell, and mostly halides, hydrides and organics), ωB97M-V is off by a mean of 0.14 eV (1.3%), which passes the limit of 3% that was set beforehand, as do its trends. It had no case like this one, so this counts as unchecked.", "On 34 measured adiabatic ionisation energies of main-group molecules (mostly small hydrides, halides and alkyls, and none of Ga, In, Sn or Zn), ωB97M-V is off by a mean of 0.16 eV (1.6%), which passes the limit of 3% that was set beforehand, as do its trends. It had no case like this one, so this counts as unchecked.", "On 16 measured thresholds of dissociative ionisation (of halomethanes, three hydrides and three carbonyls), ωB97M-V is off by a mean of 0.25 eV (2.1%), which passes the limit of 3% that was set beforehand, as do its trends. It had no case like this one, so this counts as unchecked.", "Vertical affinities and the other thresholds have no check of their own."], "check_of_the_search": "120 of these molecules, of up to 25 atoms, were drawn at random and calculated again from other starts, with twice the search. Of 63 main-group ones, 59 kept their ionisation energies and adiabatic affinity within 0.05 eV (about 0.5% of an ionisation energy), and in 1 a value changed by over 0.2 eV or only one search found the ion. Of 57 with a transition metal, 54 kept their ionisation energies and adiabatic affinity within 0.05 eV (about 0.5% of an ionisation energy), and in none a value changed by over 0.2 eV or only one search found the ion.", "check_in_a_second_code": "Psi4 1.11 repeated ωB97M-V's single points for 56 small molecules drawn at random, from its own first guess and with no search for the electronic state. Of 99 adiabatic ionisation energies and affinities, 88 agree within 0.02 eV (about 0.2% of an ionisation energy, or 1% of an affinity), and 9 differ by over 0.1 eV. In 8 of those Psi4's total energies are the higher, as they would be if it stopped in a higher state. The median difference is 0.3 meV. ", "ionisation": {"vertical_ionisation_energy": {"eV": {"ωB97M-V": 8.55, "PBE0-D3(BJ)": 8.31, "r²SCAN-D4": 8.17, "B2GP-PLYP-D3(BJ)": 8.55, "CCSD(T)": 8.66}, "agreement": "They agree on its sign, and span 0.49 eV (6% of ωB97M-V's).", "of_which_eV": {"spin–orbit": 0.0}}, "adiabatic_ionisation_energy": {"eV": {"ωB97M-V": 8.02, "PBE0-D3(BJ)": 7.84, "r²SCAN-D4": 7.74, "B2GP-PLYP-D3(BJ)": 8.02, "CCSD(T)": 8.13}, "agreement": "They agree on its sign, and span 0.39 eV (5% of ωB97M-V's).", "of_which_eV": {"zero-point": -0.03, "spin–orbit": 0.0}}, "the_ion's_relaxation_from_the_neutral's_structure_in_ωB97M-V_eV": -0.5, "the_orbital_that_is_emptied_in_ωB97M-V": {"percent_on": {"N 2p": 70, "C 2p": 15, "H 1s": 10}, "rms_radius_Å": 1.7, "without_that_electron_it_is_a": "doublet"}}, "attachment": {"notes": ["At the neutral's structure, SiMe3(NHMe)⁻ isn't bound in these calculations, so no vertical affinity is given.", "No form of SiMe3(NHMe)⁻ was found that holds its electron and lies less than 1 eV above SiMe3(NHMe), in ωB97X-D3(BJ) and without zero-point energy."]}, "breaking": {"a_threshold_is": "The least energy that an electron has to bring, for two parts at rest in their lowest forms. An ion can appear later than that, since no barrier or rate of breaking is calculated, and attachment happens only at the molecule's resonances, which aren't calculated either. A negative threshold means that the step gives out energy. To break a bond into neutrals or an ion pair, an electron usually has to excite the molecule first, which can take several eV more than the energy given. Only the breaks that are listed were calculated, and another, such as one within a ligand or the loss of H2 or HX, may need less.", "breaks": [{"parts": [{"species": "SiMe2(NHMe)", "name": "dimethyl(methylamido)silicon", "spins": {"SiMe2(NHMe)": "doublet", "SiMe2(NHMe)⁺": "singlet", "SiMe2(NHMe)⁻": "singlet"}, "in_ωB97M-V_eV": {"adiabatic ionisation energy": 5.39, "adiabatic electron affinity": 0.83}}, {"species": "CH3", "name": "methyl radical", "spins": {"CH3": "doublet", "CH3⁺": "singlet", "CH3⁻": "singlet"}, "in_ωB97M-V_eV": {"adiabatic ionisation energy": 9.74, "adiabatic electron affinity": 0.05}}], "thresholds": [{"bond dissociation energy at 0 K": "SiMe3(NHMe) → SiMe2(NHMe) + CH3", "eV": {"ωB97M-V": 3.96, "PBE0-D3(BJ)": 3.72, "r²SCAN-D4": 3.54, "B2GP-PLYP-D3(BJ)": 3.79, "CCSD(T)": 3.88}, "agreement": "They agree on its sign, and span 0.42 eV (11% of ωB97M-V's).", "of_which_eV": {"zero-point": -0.2, "spin–orbit": 0.0}}, {"dissociative ionisation": "e⁻ + SiMe3(NHMe) → SiMe2(NHMe)⁺ + CH3 + 2 e⁻", "eV": {"ωB97M-V": 9.35, "PBE0-D3(BJ)": 9.29, "r²SCAN-D4": 9.16, "B2GP-PLYP-D3(BJ)": 9.25, "CCSD(T)": 9.41}, "agreement": "They agree on its sign, and span 0.25 eV (3% of ωB97M-V's).", "of_which_eV": {"zero-point": -0.16, "spin–orbit": 0.0}, "dissociation_energy_of_SiMe3(NHMe)⁺_into_these_in_ωB97M-V_eV": 1.33}, {"dissociative ionisation": "e⁻ + SiMe3(NHMe) → SiMe2(NHMe) + CH3⁺ + 2 e⁻", "eV": {"ωB97M-V": 13.7, "PBE0-D3(BJ)": 13.71, "r²SCAN-D4": 13.7, "B2GP-PLYP-D3(BJ)": 13.56, "CCSD(T)": 13.69}, "agreement": "They agree on its sign, and span 0.15 eV (1% of ωB97M-V's).", "of_which_eV": {"zero-point": -0.16, "spin–orbit": 0.0}, "dissociation_energy_of_SiMe3(NHMe)⁺_into_these_in_ωB97M-V_eV": 5.67}, {"dissociative attachment": "e⁻ + SiMe3(NHMe) → SiMe2(NHMe)⁻ + CH3", "eV": {"ωB97M-V": 3.13, "PBE0-D3(BJ)": 3.11, "r²SCAN-D4": 2.97, "B2GP-PLYP-D3(BJ)": 3.12, "CCSD(T)": 3.06}, "agreement": "They agree on its sign, and span 0.16 eV (5% of ωB97M-V's).", "of_which_eV": {"zero-point": -0.27, "spin–orbit": 0.0}}, {"dissociative attachment": "e⁻ + SiMe3(NHMe) → SiMe2(NHMe) + CH3⁻", "eV": {"ωB97M-V": 3.91, "PBE0-D3(BJ)": 3.79, "r²SCAN-D4": 3.67, "B2GP-PLYP-D3(BJ)": 3.84, "CCSD(T)": 3.83}, "agreement": "They agree on its sign, and span 0.24 eV (6% of ωB97M-V's).", "of_which_eV": {"zero-point": -0.23, "spin–orbit": 0.0}}, {"ion pair": "e⁻ + SiMe3(NHMe) → SiMe2(NHMe)⁺ + CH3⁻ + e⁻", "eV": {"ωB97M-V": 9.3, "PBE0-D3(BJ)": 9.36, "r²SCAN-D4": 9.29, "B2GP-PLYP-D3(BJ)": 9.3, "CCSD(T)": 9.36}, "agreement": "They agree on its sign, and span 0.07 eV (1% of ωB97M-V's).", "of_which_eV": {"zero-point": -0.19, "spin–orbit": 0.0}}]}, {"parts": [{"species": "SiMe3", "name": "trimethylsilyl radical", "spins": {"SiMe3": "doublet", "SiMe3⁺": "singlet", "SiMe3⁻": "singlet"}, "in_ωB97M-V_eV": {"adiabatic ionisation energy": 6.05, "adiabatic electron affinity": 0.92}}, {"species": "NHMe", "name": "methylaminyl radical", "spins": {"NHMe": "doublet", "NHMe⁺": "singlet", "NHMe⁻": "singlet"}, "in_ωB97M-V_eV": {"adiabatic ionisation energy, to NHMe⁺ (rearranged)": 5.94, "adiabatic electron affinity": 0.39}, "notes": ["NHMe⁺ has 1 stretched or broken C–H bond (2.00 Å) and 1 new N–H contact at a bonding distance (1.02 Å).", "In the search's def2-SVP, the lowest form with the neutral's bonds is a triplet 3.9 eV higher, which may not be a minimum."]}], "thresholds": [{"bond dissociation energy at 0 K": "SiMe3(NHMe) → SiMe3 + NHMe", "eV": {"ωB97M-V": 4.41, "PBE0-D3(BJ)": 4.12, "r²SCAN-D4": 4.0, "B2GP-PLYP-D3(BJ)": 4.31, "CCSD(T)": 4.38}, "agreement": "They agree on its sign, and span 0.41 eV (9% of ωB97M-V's).", "of_which_eV": {"zero-point": -0.17, "spin–orbit": 0.0}}, {"dissociative ionisation": "e⁻ + SiMe3(NHMe) → SiMe3⁺ + NHMe + 2 e⁻", "eV": {"ωB97M-V": 10.46, "PBE0-D3(BJ)": 10.36, "r²SCAN-D4": 10.29, "B2GP-PLYP-D3(BJ)": 10.47, "CCSD(T)": 10.64}, "agreement": "They agree on its sign, and span 0.35 eV (3% of ωB97M-V's).", "of_which_eV": {"zero-point": -0.19, "spin–orbit": 0.0}, "dissociation_energy_of_SiMe3(NHMe)⁺_into_these_in_ωB97M-V_eV": 2.44}, {"dissociative ionisation": "e⁻ + SiMe3(NHMe) → SiMe3 + NHMe⁺ (rearranged) + 2 e⁻", "eV": {"ωB97M-V": 10.36, "PBE0-D3(BJ)": 10.22, "r²SCAN-D4": 10.19, "B2GP-PLYP-D3(BJ)": 10.26, "CCSD(T)": 10.33}, "agreement": "They agree on its sign, and span 0.17 eV (2% of ωB97M-V's).", "of_which_eV": {"zero-point": -0.03, "spin–orbit": 0.0}, "dissociation_energy_of_SiMe3(NHMe)⁺_into_these_in_ωB97M-V_eV": 2.33}, {"dissociative attachment": "e⁻ + SiMe3(NHMe) → SiMe3⁻ + NHMe", "eV": {"ωB97M-V": 3.49, "PBE0-D3(BJ)": 3.41, "r²SCAN-D4": 3.32, "B2GP-PLYP-D3(BJ)": 3.53, "CCSD(T)": 3.46}, "agreement": "They agree on its sign, and span 0.21 eV (6% of ωB97M-V's).", "of_which_eV": {"zero-point": -0.23, "spin–orbit": 0.0}}, {"dissociative attachment": "e⁻ + SiMe3(NHMe) → SiMe3 + NHMe⁻", "eV": {"ωB97M-V": 4.03, "PBE0-D3(BJ)": 3.85, "r²SCAN-D4": 3.75, "B2GP-PLYP-D3(BJ)": 3.95, "CCSD(T)": 3.94}, "agreement": "They agree on its sign, and span 0.28 eV (7% of ωB97M-V's).", "of_which_eV": {"zero-point": -0.22, "spin–orbit": 0.0}}, {"ion pair": "e⁻ + SiMe3(NHMe) → SiMe3⁻ + NHMe⁺ (rearranged) + e⁻", "eV": {"ωB97M-V": 9.43, "PBE0-D3(BJ)": 9.5, "r²SCAN-D4": 9.51, "B2GP-PLYP-D3(BJ)": 9.49, "CCSD(T)": 9.42}, "agreement": "They agree on its sign, and span 0.09 eV (1% of ωB97M-V's).", "of_which_eV": {"zero-point": -0.09, "spin–orbit": 0.0}}]}], "notes": ["In ωB97M-V the lowest dissociative ionisation here is e⁻ + SiMe3(NHMe) → SiMe2(NHMe)⁺ + CH3 + 2 e⁻, at 9.35 eV. It's the lowest in the other methods too.", "In ωB97M-V the lowest dissociative attachment here is e⁻ + SiMe3(NHMe) → SiMe2(NHMe)⁻ + CH3, at 3.13 eV. It's the lowest in the other methods too."]}, "structures": [{"species": "SiMe3(NHMe)", "spin": "singlet", "in_ωB97X-D3(BJ)": {"parts": [{"part": "Si", "count": 1, "Hirshfeld_charge_e": 0.41}, {"part": "Me", "count": 3, "distances_Å": {"Si–C": 1.877}, "Hirshfeld_charge_e": -0.11}, {"part": "NHMe", "count": 1, "distances_Å": {"Si–N": 1.731}, "Hirshfeld_charge_e": -0.12}], "angles_degrees": {"C–Si–C": [108, 110, 111], "C–Si–N": [107, 109, 112]}, "zero_point_energy_eV": 4.514, "atoms_Å": "Si 0.000 0.000 0.000; C 1.243 -1.371 -0.316; H 2.246 -0.961 -0.521; H 1.323 -2.044 0.552; H 0.949 -1.980 -1.187; C 0.484 0.947 1.538; H 1.500 1.361 1.436; H 0.481 0.295 2.427; H -0.206 1.784 1.725; C -0.015 1.121 -1.499; H -0.334 0.582 -2.405; H -0.702 1.969 -1.351; H 0.993 1.522 -1.693; C -2.280 -1.464 -0.684; N -1.598 -0.606 0.271; H -3.376 -1.391 -0.578; H -2.002 -2.532 -0.603; H -2.038 -1.140 -1.708; H -1.867 -0.784 1.227"}}, {"species": "SiMe3(NHMe)⁺", "spin": "doublet", "⟨S²⟩_in_ωB97M-V": 0.75, "starts_relaxed": {"by the learned potential": 24, "by DFT": 3}, "in_ωB97X-D3(BJ)": {"parts": [{"part": "Si", "count": 1, "Hirshfeld_charge_e": 0.48, "Hirshfeld_spin": 0.04}, {"part": "Me", "count": 2, "distances_Å": {"Si–C": 1.851}, "Hirshfeld_charge_e": 0.01, "Hirshfeld_spin": 0.03}, {"part": "Me", "count": 1, "distances_Å": {"Si–C": 1.845}, "Hirshfeld_charge_e": 0.0, "Hirshfeld_spin": 0.0}, {"part": "NHMe", "count": 1, "distances_Å": {"Si–N": 1.868}, "Hirshfeld_charge_e": 0.5, "Hirshfeld_spin": 0.9}], "angles_degrees": {"C–Si–C": [114, 115], "C–Si–N": [103, 104]}, "zero_point_energy_eV": 4.484, "atoms_Å": "Si 0.000 0.000 0.000; C -0.038 1.781 -0.502; H 0.589 2.346 0.209; H 0.379 1.938 -1.508; H -1.049 2.213 -0.460; C 1.624 -0.847 -0.216; H 2.045 -0.690 -1.222; H 1.558 -1.929 -0.020; H 2.346 -0.430 0.506; C -0.881 -0.369 1.585; H -1.892 0.065 1.621; H -0.301 0.082 2.408; H -0.948 -1.450 1.781; C -2.469 -0.501 -1.517; N -1.095 -0.812 -1.277; H -2.817 0.297 -0.851; H -3.080 -1.414 -1.381; H -2.598 -0.205 -2.577; H -0.723 -1.549 -1.880"}}], "run_times": ["ωB97X-D3(BJ) relaxations of a neutral species, with its vibrations, and its single points in four functionals and with spin–orbit coupling, and its ions at that structure, its Hartree–Fock orbitals and its dipole in small fields, in PySCF (19 atoms): 487 s on 8 vCPUs (AMD EPYC).", "CCSD(T) in a quadruple-zeta basis, in PySCF, 3 runs (19 atoms): 309 to 2,236 s each on 16 vCPUs (AMD EPYC, Intel Xeon).", "search over the ions' shapes, conformers and spins, with the learned potential OrbMol-v2, 5 runs (4 to 19 atoms): 24 to 66 s each on 4 vCPUs (AMD EPYC).", "ωB97X-D3(BJ) relaxations of a cation, with its vibrations, and its single points in four functionals and with spin–orbit coupling, in PySCF (19 atoms): 644 s on 8 vCPUs (Intel Xeon).", "ωB97X-D3(BJ) relaxations of an anion, in PySCF (19 atoms): 69 s on 8 vCPUs (AMD EPYC).", "search over shapes, conformers and spins, with the learned potential OrbMol-v2 (15 atoms): 47 s on 4 vCPUs (AMD EPYC).", "ωB97X-D3(BJ) relaxations of a neutral species, with its vibrations, and its single points in four functionals and with spin–orbit coupling, and its ions at that structure, its Hartree–Fock orbitals and its dipole in small fields, in PySCF, 4 runs (4 to 15 atoms): 35 to 712 s each on 4 vCPUs (AMD EPYC).", "CCSD(T) in a quadruple-zeta basis, in PySCF, 9 runs (13 to 15 atoms): 74 to 990 s each on 8 vCPUs (AMD EPYC, Intel Xeon).", "ωB97X-D3(BJ) relaxations of a cation, with its vibrations, and its single points in four functionals and with spin–orbit coupling, in PySCF, 4 runs (4 to 15 atoms): 17 to 396 s each on 4 vCPUs (AMD EPYC).", "ωB97X-D3(BJ) relaxations of an anion, with its vibrations, and its single points in four functionals and with spin–orbit coupling, in PySCF, 4 runs (4 to 15 atoms): 29 to 460 s each on 4 vCPUs (AMD EPYC, Intel Xeon).", "CCSD(T) in a quadruple-zeta basis, in PySCF, 6 runs (4 to 6 atoms): 9 to 38 s each on 4 vCPUs (AMD EPYC)."]}